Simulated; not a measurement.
{"formula": "Ca3MgO4", "space_group": "Cmmm", "property": "point defect", "of": {"defect": "La on Ca's site", "site": ["Ca", "2a", 0, 0, 0]}, "method": {"name": "DD-RSH-CAM supercell at one k-point, with the atoms held where r²SCAN left them after a search in PBEsol, and corrected for its size", "program": "VASP 6.6.1, with our DFT code for the band gap and the permittivities, and pydefect 0.10.1 for the correction", "known_error": "Seventeen donors' levels were 0.19 eV from measured ones on average, but the six deeper than 0.1 eV were 0.4 off and the worst 1.7."}, "notes": ["VASP then ran DD-RSH-CAM on six of the defect's structures and on the perfect cell, with the atoms held. Those are the states that were stable in r²SCAN or might become so, with any other spin that lay lowest in PBEsol but that neither of the two could hold, and the hybrid hasn't tested any other charge. The valence-band top is the perfect cell's highest level, moved by r²SCAN's step from its k-point to the true top, and the gap of 7.3 eV is DD-RSH-CAM's by our DFT code. DD-RSH-CAM's share of exact exchange falls from 100% at short range to 29% at long range, which is the inverse of the crystal's electronic permittivity, and is half way between at 0.3 Å.", "In our tests on nine oxides of Zn, Cd or main-group metals, DD-RSH-CAM's gap was always wider than the measured one, by 0.7 eV on average. So this gap may be too wide, and levels may lie nearer one edge or both than is given.", "The remaining notes are on the crystal's structure and ground state.", "The gap in r²SCAN is typically 20 to 30% too narrow, by our tests."], "caution": "Some of these results are doubtful; see the notes after them.", "structure": {"cell": {"a": 6.602, "b": 9.329, "c": 3.302}, "sites": [["Ca", "2a", 0, 0, 0], ["Ca", "4f", 0.25, 0.25, 0.5], ["Mg", "2b", 0.5, 0, 0], ["O", "4h", 0.2641, 0, 0.5], ["O", "4i", 0, 0.2577, 0]], "relaxed_in": "r²SCAN", "starting_structure": "a calculated one from the Alexandria database"}, "values": {"host_band_gap_eV": 7.31, "stable_charges": null, "transition_levels": [{"charges": "+1/0", "above_valence_band_eV": null, "below_conduction_band_eV": null}, {"charges": "0/-1", "above_valence_band_eV": null, "below_conduction_band_eV": null}, {"charges": "-1/-2", "above_valence_band_eV": null, "below_conduction_band_eV": null}, {"charges": "-2/-3", "above_valence_band_eV": null, "below_conduction_band_eV": null}]}, "ground_state": {"method": "r²SCAN", "program": "our DFT code", "energy_above_hull_meV_per_atom": 85, "magnetic_order": "none"}, "notes_on_the_results": {"notes": ["Charges from +1 to −3 were calculated, in a supercell of 72 atoms whose images lie 9.9 Å apart. There, at one mean-value k-point, away from Γ, VASP relaxed 19 defect structures with PBEsol, and then, with r²SCAN, the best at each charge that the defect held. A relaxation stops, often at its first step in the second functional, once it is predicted to gain under 4 meV more in the first or 8 meV in the second, and that gain is counted. One that runs out of steps may have up to 50 meV left. The size correction (after Kumagai and Oba) uses a static permittivity of 16.3 to 19.0 by axis. Of two sites it is on the one that is lowest at a charge of +1, by 0.03 eV in PBEsol. Its other charges were started only there, and on another site its levels may differ.", "The study in r²SCAN has these doubts. At a charge of 0 the electron settles on La, whose empty 4f levels r²SCAN puts too low, so that charge's energy and levels aren't settled. At a charge of −1 the electron settles on La, whose empty 4f levels r²SCAN puts too low, so that charge's energy and levels aren't settled. At a charge of −2 the electron settles on La, whose empty 4f levels r²SCAN puts too low, so that charge's energy and levels aren't settled. Whether a charge more negative than 0 is stable isn't known, since that turns on an energy that this method can't give. The hybrid ran only on its structures, so a level beside a charge of 0, −1 and −2 isn't settled here either.", "As the Fermi level rises through the gap, the defect's charge seems to go from +1 to 0, then −1, then −2, then −3. (+1/0) isn't settled, and came out 6.21 eV above the valence-band top and 1.10 eV below the conduction-band bottom. (0/−1) isn't settled, and came out 6.21 eV above the valence-band top and 1.10 eV below the conduction-band bottom. (−1/−2) isn't settled, and came out 6.69 eV above the valence-band top and 0.62 eV below the conduction-band bottom. (−2/−3) isn't settled, and came out 7.28 eV above the valence-band top and 0.03 eV below the conduction-band bottom.", "Counting from the valence-band top, the study from r²SCAN's energies, in HSE06's gap of 5.6 eV, has (+1/0) at 4.77 eV; (0/−1) unsettled at 5.21 eV; (−1/−2) at 5.46 eV. That puts (+1/0) 0.84 eV and (−1/−2) 0.15 eV below HSE06's conduction-band bottom. That study's energy at a charge of 0 isn't plain r²SCAN's, whose self-interaction tends to spread a carrier. The trapped electron's energy is taken from its orbital, as calculated in the same structure without that carrier. Not all of that study's levels are settled.", "At a charge of +1, it has 6 O at 2.42 Å, where Ca had 6 O at 2.40 Å. At a charge of 0, with one unpaired electron and 61% of the atoms' spin on one La, it has 6 O at 2.50 Å, where Ca had 6 O at 2.40 Å. At a charge of −1, with two unpaired electrons and 62% of the atoms' spin on one La, it has 6 O at 2.55 to 2.58 Å, where Ca had 6 O at 2.40 Å. At a charge of −2, with three unpaired electrons and 64% of the atoms' spin on one La, it has 6 O at 2.63 to 2.65 Å, where Ca had 6 O at 2.40 Å. At a charge of −3, with two unpaired electrons and 66% of the atoms' spin on one La, it has 6 O at 2.65 to 2.68 Å and 6 Ca at 3.21 to 3.24 Å, where Ca had 6 O at 2.40 Å and 6 Ca at 3.30 Å.", "With self-interaction taken out, the study in r²SCAN traps an electron 0.84 eV from the conduction-band bottom, at a charge of 0. Methods can differ by half an eV or more on such a carrier, even on one structure.", "Where La has a partly filled d or f shell, its levels are less sure, since its structures and spins come from semilocal functionals, and a hybrid too can misplace such a shell. That near the conduction-band bottom, and at so high a charge, (−2/−3) may not lie in the gap at all, given the error of the correction for the cell's size.", "Each charge's spin was chosen at a k-point that splits degenerate levels, and in PBEsol unless another came close there, so a higher one may be the true one. This La has its usual valence at a charge of +1, so at −2 and −3 the last electrons may be trapped on the host's atoms beside it. Only the nearest neighbours are listed, so longer bonds may be left out.", "In r²SCAN another spin lay about as low at a charge of −2. The hybrid may not have been run with that spin, so such a charge may be more stable than it seems here."]}, "run_times": {"this_property": ["Our DFT code, r²SCAN DFPT permittivity and Born charges with their ground state (8 atoms, 96 k-points, further k-points of its own for the field's response): 13 s on 4 vCPUs (AMD EPYC).", "Our DFT code, RPA@r²SCAN dielectric matrix at one q-point with its ground state (8 atoms, 9 k-points, 913 empty bands, 150 eV screening cutoff): 11 s on 16 vCPUs (AMD EPYC).", "Our DFT code, DD-RSH-CAM single point (8 atoms, 54 k-points): 13 s on 16 vCPUs (Intel Xeon).", "Our DFT code, DD-RSH-CAM's screened stand-in single point with band energies (8 atoms, 54 k-points, bands at 1 k-point): 15 s on 16 vCPUs (AMD EPYC).", "Our DFT code, r²SCAN single point (8 atoms, 96 k-points): 4 s on 4 vCPUs (AMD EPYC).", "Our DFT code, HSE06 single point with band energies (8 atoms, 54 k-points, bands at 1 k-point): 13 s on 16 vCPUs (AMD EPYC).", "Our DFT code, r²SCAN single point with band energies (8 atoms, 225 k-points, bands at 4 k-points): 6 s on 4 vCPUs (AMD EPYC).", "Our DFT code, r²SCAN DFPT Γ-point phonons, permittivity and Born charges with their ground state (8 atoms, 96 k-points, further k-points of its own for the field's response): 14 s on 16 vCPUs (AMD EPYC).", "pydefect, finite-size charge corrections, 31 runs: 2 to 4 s each on 4 vCPUs, summing to 81 s.", "Its runs, timed or not, include those on the perfect crystal, and the semilocal search for the defect's structures."]}}